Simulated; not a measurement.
{"capacitor": "A film of tetragonal (P4mm) KNbO₃ (001), 17 cation planes thick, ending in NbO₂, at the polar bulk's lattice, between Au(001) electrodes", "model": "It's a periodic stack at 0 K, which starts as one domain with abrupt, coherent interfaces, though the search may move their outermost anions. One slab of the electrode joins the film's top to the next image's bottom, which shorts the capacitor. The cell's area is 15.8 Å², each plane has 1 of the film's cations, and the electrodes are strained onto it. All but three planes at each face of the film move sideways as one, so in its middle the octahedra can't tilt, nor the film polarise in its plane. Each electrode is centred on the fourfold axis of a simple perovskite's cell, and the stack is held to whatever symmetry it has.", "method": "Plane-wave PAW DFT in VASP 6.6.1 at 520 eV, with 6 irreducible k-points, Gaussian smearing of 0.15 eV and no spin. For each face the learned potential PET-MAD proposed structures, from the registries that keep a simple perovskite's fourfold axis, at one orientation of the electrode. Where it found several low ones, they were ranked by three DFT steps each, in a film of 9 cation planes whose middle was held as in the bulk. The whole stack's atoms and its third cell vector were then relaxed in r²SCAN+rVV10, with PET-MAD proposing the steps. Every other method is a single point on that structure. A barrier is the distance from the Fermi level to the film's band edge, extrapolated to its outermost cations along the straight line of the electrostatic potential at its middle's atoms, whose slope is the field. In a polar (001) fluorite that line is fitted with a tail from each face, which falls to 31% a plane, so its field is the one that the middle would have without the faces' distortions. r²SCAN+rVV10's edges are those of a crystal that repeats the film's middle, on a Γ-centred mesh and without spin–orbit coupling. Each other method's edges are those, moved by its difference from r²SCAN+rVV10 in the bulk. r²SCAN+rVV10, PBEsol, LDA and RPBE, whose gaps are too small, are each self-consistent in the whole stack, as is TASK, whose gap is wider. The values with HSE06's edges keep r²SCAN+rVV10's potential and Fermi level in the stack. The polarisation is the Berry phase of the crystal that repeats the middle, and the displacement field adds the electrons' response to the film's field, by PBEsol's optical permittivity. A layer's offset is null where it lacks a fifth or more of the bulk's anions. A contact is a pair within 1.2 times the sum of its covalent radii, and isn't a bond where anions lie between two metals.", "known_errors": "These ideal interfaces miss our marks against measured ones, which are rough, oxidised and full of defects. Our 52 barriers with HSE06's edges are a mean of 0.6 eV (28%) off, counting three that we couldn't calculate as wholly wrong, and their changes between electrodes 0.47 eV (94%), with 71% of signs right. In GaN the Fermi level always came out too near the valence band, by up to 1.2 eV. In our own tests, HSE06 in the whole stack differed from its edges alone by a mean of 0.15 eV, and by up to 0.7 (25%). An electrode twice as thick moved two stacks' barriers by up to 0.07 eV (3%), and Quantum ESPRESSO matched VASP's PBEsol barriers to a mean of 0.01 eV (under 1%). The barriers' changes on switching also miss our mark. Eight are a mean of 0.7 eV (130%) from measured ones, which is worse than guessing no change. SrRuO₃'s screening length on BaTiO₃ is 2.1 and 3.4 times two measured ones. An electrode twice as thick moved two stacks' changes by 0.05 eV (14 and 10%). Faces of nearly the same energy can have very different barriers, and the search can miss a lower one. Between HfO₂, Hf₀.₅Zr₀.₅O₂ and ZrO₂ on one electrode, beyond the usual shift between those films, 30% of the barriers differed by over 0.25 eV (14% of their mean), and the worst by 2.5 eV, which can reverse the change on switching. So such a difference may come from the face that was found, and not from the film or electrode.", "numerical_checks": "The relaxation took 40 DFT points, and left a largest force of 0.010 eV/Å. A single point with spin ended with no moment over 0.05 µB. A finer k-mesh moves PBEsol's barriers by up to 0.111 eV (7.1% of its gap), and the voltage across the film from 0.017 to -0.054 V.", "doubts": ["Some of these results are doubtful; see the notes after them."], "the_film's_bulk": {"lattice": "stress-free", "atoms_in_its_cell": 5, "that_cell's_r²SCAN+rVV10_edges_A": [3.97, 3.97, 4.063], "angles_deg": [90.0, 90.0, 90.0], "gaps_eV": {"r²SCAN+rVV10": 1.98, "PBEsol": 1.55, "LDA": 1.53, "RPBE": 1.64, "TASK": 2.44, "HSE06": 2.91}, "the_polar_phase's_r²SCAN+rVV10_polarisation_across_the_film_uC_per_cm2": 37.8, "its_PBEsol_optical_permittivity": 5.02}, "the_electrodes": {"crystal": "fcc Au", "face": "Au(001)", "r²SCAN+rVV10_bulk_a_b_c_A": [4.112, 4.112, 4.112], "principal_strains_to_fit_the_film_percent": [-3.5, -3.5], "atomic_planes": 5, "atoms_in_its_first_plane": {"Au": 2}}, "polarised_upwards": {"outcome": "Its polar displacements reverse part of the way across, and point inwards on both sides, so its polarisation and field are only means over two opposed domains.", "between_the_outermost_cation_planes_A": 31.98, "barriers_at_the_bottom_and_top_eV": {"r²SCAN+rVV10": {"for_electrons": [-0.35, -0.33], "for_holes": [2.32, 2.3]}, "PBEsol": {"for_electrons": [-0.38, -0.37], "for_holes": [1.92, 1.9]}, "LDA": {"for_electrons": [-0.39, -0.37], "for_holes": [1.9, 1.88]}, "RPBE": {"for_electrons": [-0.38, -0.35], "for_holes": [2.0, 1.98]}, "TASK": {"for_electrons": [-0.34, -0.31], "for_holes": [2.76, 2.73]}, "PBEsol_on_a_finer_k-mesh": {"for_electrons": [-0.27, -0.33], "for_holes": [1.81, 1.86]}}, "r²SCAN+rVV10_in_the_middle": {"upward_polarisation_of_its_structure_at_no_field_uC_per_cm2": 14.2, "upward_displacement_field_uC_per_cm2": 14.3, "strain_across_the_film_percent": -1.1}, "r²SCAN+rVV10_cation_planes_from_the_bottom": {"height_A": [0.0, 1.91, 4.03, 5.98, 8.06, 10.02, 12.08, 14.04, 16.08, 18.05, 20.05, 22.04, 24.01, 26.03, 27.99, 30.07, 31.98], "cations'_offset_above_their_layer's_anions_A": [0.15, 0.05, 0.14, 0.08, 0.13, 0.07, 0.11, 0.06, 0.07, 0.03, 0.01, -0.01, -0.05, -0.04, -0.09, -0.03, -0.12], "that_offset_in_the_bulk_A": [0.16, 0.11, 0.16, 0.11, 0.16, 0.11, 0.16, 0.11, 0.16, 0.11, 0.16, 0.11, 0.16, 0.11, 0.16, 0.11, 0.16], "states_at_the_Fermi_level_per_eV_and_cation": [0.054, 0.0031, 0.052, 0.0014, 0.16, 0.0032, 0.33, 0.006, 0.59, 0.0096, 0.82, 0.01, 0.69, 0.0067, 0.35, 0.005, 0.13], "cations'_mean_Bader_charge_e": [2.77, 0.83, 2.86, 0.83, 2.86, 0.83, 2.85, 0.83, 2.84, 0.83, 2.83, 0.83, 2.84, 0.83, 2.85, 0.83, 2.77]}, "r²SCAN+rVV10_interfaces": {"bottom": {"outermost_cations_to_the_electrode's_first_plane_A": 2.95, "that_plane's_buckling_A": 0.07, "outermost_non-metals'_heights_beyond_those_cations_A": {"O": [0.15, 0.15]}, "contacts_from_the_film_to_the_electrode": [{"pair": "Nb–Au", "per_nm2": 6.3, "shortest_and_mean_A": [2.99, 2.99]}], "Bader_charge_of_the_electrode's_nearer_half_e_per_nm2": -0.55, "outermost_non-metals'_mean_Bader_charges_e": {"O": -1.21}, "search": "PET-MAD relaxed 4 structures, and DFT tried 2. In J/m² over the chosen one, as the mean of both polarities, they had 0.00, 0.07 in r²SCAN+rVV10, roughly, and 0.00, 0.08 on PET-MAD."}, "top": {"outermost_cations_to_the_electrode's_first_plane_A": 2.9, "that_plane's_buckling_A": 0.04, "outermost_non-metals'_heights_beyond_those_cations_A": {"O": [0.12, 0.12]}, "contacts_from_the_film_to_the_electrode": [{"pair": "Nb–Au", "per_nm2": 6.3, "shortest_and_mean_A": [2.92, 2.92]}], "Bader_charge_of_the_electrode's_nearer_half_e_per_nm2": -0.69, "outermost_non-metals'_mean_Bader_charges_e": {"O": -1.2}, "search": "PET-MAD relaxed 4 structures, and DFT tried 2. In J/m² over the chosen one, as the mean of both polarities, they had 0.00, 0.07 in r²SCAN+rVV10, roughly, and 0.00, 0.08 on PET-MAD."}}, "r²SCAN+rVV10_structure": {"formula": "Nb9O26K8Au10", "cell_A": [[3.97, 0.0, 0.0], [0.0, 3.97, 0.0], [0.0, 0.0, 46.585]], "atoms_x_y_z_A": "Au 1.98 0.00 -5.16; Au 0.00 1.98 -5.16; Au 1.98 1.98 -2.99; Au 0.00 0.00 -2.92; O 1.98 0.00 -0.15; O 0.00 1.98 -0.15; Nb 1.98 1.98 0.00; O 1.98 1.98 1.86; K 0.00 0.00 1.91; O 1.98 0.00 3.89; O 0.00 1.98 3.89; Nb 1.98 1.98 4.03; O 1.98 1.98 5.90; K 0.00 0.00 5.98; O 1.98 0.00 7.93; O 0.00 1.98 7.93; Nb 1.98 1.98 8.06; O 1.98 1.98 9.94; K 0.00 0.00 10.02; O 1.98 0.00 11.97; O 0.00 1.98 11.97; Nb 1.98 1.98 12.08; O 1.98 1.98 13.98; K 0.00 0.00 14.04; O 1.98 0.00 16.00; O 0.00 1.98 16.00; Nb 1.98 1.98 16.08; O 1.98 1.98 18.01; K 0.00 0.00 18.05; O 1.98 0.00 20.03; O 0.00 1.98 20.03; Nb 1.98 1.98 20.05; K 0.00 0.00 22.04; O 1.98 1.98 22.05; Nb 1.98 1.98 24.01; O 1.98 0.00 24.06; O 0.00 1.98 24.06; K 0.00 0.00 26.03; O 1.98 1.98 26.07; Nb 1.98 1.98 27.99; O 1.98 0.00 28.08; O 0.00 1.98 28.08; K 0.00 0.00 30.07; O 1.98 1.98 30.10; Nb 1.98 1.98 31.98; O 1.98 0.00 32.10; O 0.00 1.98 32.10; Au 0.00 0.00 34.86; Au 1.98 1.98 34.90; Au 1.98 0.00 37.08; Au 0.00 1.98 37.08; Au 1.98 1.98 39.25; Au 0.00 0.00 39.25"}}, "notes_on_the_results": {"doubts": ["In this stack, the film didn't keep its starting state throughout. Its polar displacements reverse part of the way across, and point inwards on both sides, so its polarisation and field are only means over two opposed domains.", "In this stack, a finer k-mesh moves PBEsol's barriers by up to 0.111 eV (7.1% of its gap), and the voltage across the film from 0.017 to -0.054 V.", "In this stack, in r²SCAN+rVV10 a band edge at a face is past the Fermi level, so carriers have spilled into the film and fill its middle. ", "In this stack, the potential in the film's middle strays 0.07 eV (rms) from a straight line, so its field and barriers are rough."]}, "run_times": ["r²SCAN+rVV10 relaxation of the film's bulk crystal in VASP (5 atoms): 540 s on 32 vCPUs (AMD EPYC).", "r²SCAN+rVV10, PBEsol, LDA, RPBE, TASK band edges of the film's bulk crystal in VASP (5 atoms): 44 s on 32 vCPUs (AMD EPYC).", "HSE06 band edges of the film's bulk crystal in VASP (5 atoms): 736 s on 32 vCPUs (AMD EPYC).", "r²SCAN+rVV10 Berry phases and PBEsol optical permittivity of the film's bulk crystal in VASP (5 atoms): 486 s on 32 vCPUs (AMD EPYC).", "r²SCAN+rVV10 relaxation of an electrode's bulk crystal in VASP (4 atoms): 206 s on 16 vCPUs (AMD EPYC).", "search for an interface's structure with the learned potential PET-MAD, 2 runs (28 atoms): 23 to 62 s each on 8 vCPUs (AMD EPYC, Intel Xeon).", "first relaxation of a capacitor with the learned potential PET-MAD, 3 runs (33 to 53 atoms): 13 to 33 s each on 8 vCPUs (AMD EPYC).", "r²SCAN+rVV10 relaxation of a capacitor in VASP, with steps from PET-MAD, 7 runs (33 to 53 atoms): 842 to 4,467 s each on 32 vCPUs (AMD EPYC, Intel Xeon).", "r²SCAN+rVV10 single point of a capacitor in VASP, with Bader charges by critic2, 3 runs (53 atoms): 344 to 505 s each on 32 vCPUs (AMD EPYC).", "PBEsol, LDA, RPBE single points of a capacitor in VASP (53 atoms): 346 s on 32 vCPUs (AMD EPYC).", "PBEsol single point of a capacitor in VASP (53 atoms): 283 s on 32 vCPUs (AMD EPYC).", "r²SCAN+rVV10 single point of a capacitor with spin in VASP (53 atoms): 1,123 s on 32 vCPUs (AMD EPYC).", "TASK single point of a capacitor in VASP (53 atoms): 256 s on 32 vCPUs (AMD EPYC).", "r²SCAN+rVV10 band edges and Berry phase of a crystal that repeats the film's middle in VASP (5 atoms): 85 s on 32 vCPUs (AMD EPYC)."]}